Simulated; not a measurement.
{"material": "amorphous Mg₀.₉P₀.₁O₁.₁₅ on Si", "family": "amorphous insulators on silicon, germanium and other cubic channels", "design": {"channel": "Si", "host": "Mg", "guest": "P", "share": 0.1, "nitrogen": 0}, "what": "one cell of amorphous Mg₀.₉P₀.₁O₁.₁₅", "formula": "Mg54O69P6", "method": "Quenched from the melt with the learned potential PET-MAD, which also gave the vibrations, and relaxed with its cell in r²SCAN (our DFT code). The gap with vibrations is from one snapshot, so its difference from the gap at rest is noisy. A gap is at Γ. It passes over one filled level for every 20 anions, and up to as many empty ones that are spread over fewer than ten atoms. The optical permittivity is from r²SCAN in VASP.", "check_against_measurements": {"summary": "This method failed its check, against internal photoemission from one group on 12 channels and photoemission from seven groups on silicon. Between channels, a change in the insulator's conduction edge over the channel's valence edge was 0.68 eV off (root mean square), where 0.5 was allowed and predicting no change gives 0.70. A change of insulator was 0.69 eV off for electrons, against 0.64, and 0.87 for holes, against 0.92. Without silica, both were about twice as far off as predicting no change. Against internal photoemission, the conduction edges of insulators other than silica lay 0.5 eV too low on silicon, on average, and 0.5 eV too high on germanium. Barriers for holes were 0.7 eV too high on average, and Al₂O₃'s and HfO₂'s on silicon 0.9 to 2.3 eV too high. Nine of the alloy channels weren't compared, SiGe among them. The channel's gap, which the barrier for electrons subtracts, is unchecked, as are the density, the permittivity and the bonds.", "properties": {}}, "caveats": ["By our own rule, a cell is partly crystallised if its cations' strongest Bragg peak is over half a perfect crystal's. Glassy ones have 0.15 to 0.4 of it, and some lie between.", "The hybrid's gaps of these glasses can miss those of real films by about 2 eV either way. Silica's is 9.9 eV against a measured 8.9 (Afanas'ev and Stesmans, 2000)."], "quench_ps": 14.4, "partly_crystallised": false, "density_g_cm3": 2.892, "optical_permittivity_zz": 2.758, "gap_ev": {"r2scan": 3.656, "hse06": 4.63, "dielectric_dependent_pbe0": 6.423, "dielectric_dependent_pbe0_with_vibrations": 6.003}, "cations": {"Mg": {"anions_around": 4.519, "median_bond_angstrom": 2.017}, "P": {"anions_around": 4.0, "median_bond_angstrom": 1.536}}, "largest_force_left_ev_angstrom": 0.051, "structure_from_learned_potential": {"lattice_angstrom": [[11.433, 0.0, 0.0], [0.0, 11.433, 0.0], [0.0, 0.0, 11.433]], "sites_fractional": [["O", 0.0301, 0.7131, 0.0888], ["O", 0.6711, 0.9717, 0.6145], ["Mg", 0.6757, 0.204, 0.1047], ["O", 0.5773, 0.6893, 0.255], ["O", 0.6115, 0.213, 0.7305], ["Mg", 0.9195, 0.8224, 0.0078], ["O", 0.4034, 0.0432, 0.6072], ["P", 0.6303, 0.5478, 0.6518], ["O", 0.2854, 0.0354, 0.9148], ["Mg", 0.3371, 0.5364, 0.2533], ["O", 0.2512, 0.2265, 0.3987], ["Mg", 0.5865, 0.9757, 0.3407], ["O", 0.5593, 0.0366, 0.8783], ["Mg", 0.8553, 0.615, 0.1056], ["O", 0.5651, 0.8733, 0.0193], ["Mg", 0.3972, 0.9056, 0.9375], ["O", 0.9683, 0.4929, 0.8107], ["Mg", 0.5007, 0.7092, 0.7734], ["Mg", 0.9233, 0.4122, 0.2347], ["O", 0.9398, 0.966, 0.1201], ["Mg", 0.5484, 0.2173, 0.8975], ["Mg", 0.5471, 0.4228, 0.4391], ["Mg", 0.1076, 0.9642, 0.0198], ["Mg", 0.4151, 0.623, 0.9898], ["O", 0.5054, 0.5002, 0.666], ["O", 0.9318, 0.9608, 0.5503], ["Mg", 0.923, 0.7742, 0.5071], ["O", 0.9518, 0.5583, 0.5241], ["O", 0.6957, 0.2967, 0.9486], ["Mg", 0.4704, 0.1235, 0.1938], ["Mg", 0.532, 0.9917, 0.7097], ["O", 0.1293, 0.2854, 0.228], ["O", 0.5202, 0.852, 0.4492], ["O", 0.6783, 0.4989, 0.5381], ["O", 0.191, 0.5663, 0.1731], ["O", 0.1318, 0.5782, 0.3981], ["P", 0.2263, 0.5954, 0.8071], ["O", 0.4535, 0.5135, 0.1149], ["Mg", 0.3697, 0.1892, 0.5289], ["Mg", 0.8517, 0.0276, 0.4138], ["Mg", 0.4147, 0.3582, 0.0571], ["Mg", 0.2801, 0.7971, 0.7058], ["O", 0.4142, 0.5315, 0.4151], ["Mg", 0.3004, 0.5504, 0.5464], ["P", 0.6426, 0.9603, 0.9517], ["Mg", 0.2919, 0.9541, 0.267], ["Mg", 0.8586, 0.6243, 0.7614], ["O", 0.8805, 0.576, 0.2712], ["O", 0.3101, 0.7285, 0.5497], ["O", 0.1453, 0.4349, 0.5465], ["O", 0.7475, 0.9268, 0.3224], ["O", 0.7783, 0.7755, 0.1188], ["O", 0.8644, 0.6725, 0.9263], ["P", 0.9762, 0.3604, 0.7927], ["Mg", 0.4614, 0.6994, 0.3904], ["Mg", 0.7962, 0.5499, 0.4221], ["O", 0.0337, 0.7874, 0.3666], ["O", 0.9182, 0.2921, 0.8945], ["O", 0.342, 0.6615, 0.8255], ["O", 0.9937, 0.0818, 0.3235], ["Mg", 0.6602, 0.8149, 0.5369], ["O", 0.1749, 0.9304, 0.6807], ["Mg", 0.967, 0.0944, 0.8879], ["O", 0.1414, 0.6893, 0.7607], ["Mg", 0.1479, 0.4267, 0.0861], ["Mg", 0.4655, 0.7987, 0.1722], ["Mg", 0.9141, 0.1579, 0.6071], ["O", 0.8969, 0.7733, 0.684], ["Mg", 0.3724, 0.9024, 0.515], ["Mg", 0.971, 0.1395, 0.159], ["O", 0.1041, 0.3195, 0.7885], ["Mg", 0.104, 0.9947, 0.5319], ["O", 0.4623, 0.3695, 0.8711], ["O", 0.3263, 0.7402, 0.2846], ["O", 0.9748, 0.4631, 0.0746], ["O", 0.5645, 0.6366, 0.909], ["O", 0.7708, 0.7187, 0.4513], ["O", 0.3431, 0.3497, 0.238], ["O", 0.4299, 0.8636, 0.7667], ["Mg", 0.2142, 0.7373, 0.1293], ["O", 0.0703, 0.1323, 0.019], ["Mg", 0.2842, 0.3538, 0.8352], ["Mg", 0.2835, 0.0563, 0.74], ["Mg", 0.8311, 0.3756, 0.0224], ["Mg", 0.1586, 0.2916, 0.632], ["O", 0.6185, 0.6838, 0.6504], ["O", 0.9069, 0.3225, 0.6837], ["O", 0.1847, 0.5462, 0.9238], ["O", 0.7217, 0.5138, 0.0579], ["Mg", 0.486, 0.3263, 0.6928], ["Mg", 0.7682, 0.2401, 0.799], ["O", 0.1752, 0.9062, 0.1608], ["Mg", 0.8193, 0.9377, 0.7021], ["O", 0.3559, 0.7726, 0.0394], ["O", 0.6747, 0.4233, 0.3213], ["Mg", 0.7349, 0.7527, 0.2894], ["O", 0.6218, 0.1423, 0.2701], ["O", 0.2564, 0.4972, 0.7218], ["O", 0.5159, 0.2733, 0.5179], ["Mg", 0.0185, 0.5914, 0.9582], ["Mg", 0.7813, 0.9431, 0.1601], ["O", 0.231, 0.9395, 0.4244], ["Mg", 0.0641, 0.2205, 0.3965], ["O", 0.709, 0.0412, 0.0374], ["O", 0.2571, 0.3253, 0.0013], ["Mg", 0.6965, 0.7183, 0.974], ["O", 0.7117, 0.5146, 0.7546], ["P", 0.2557, 0.2543, 0.2663], ["Mg", 0.236, 0.1612, 0.0194], ["P", 0.0534, 0.4925, 0.4672], ["Mg", 0.0416, 0.6442, 0.2548], ["Mg", 0.6187, 0.4689, 0.9169], ["Mg", 0.6106, 0.5277, 0.1915], ["O", 0.7906, 0.1777, 0.4785], ["Mg", 0.7286, 0.2587, 0.3349], ["O", 0.5047, 0.214, 0.0625], ["O", 0.727, 0.8869, 0.8771], ["Mg", 0.6453, 0.1585, 0.5711], ["Mg", 0.2018, 0.7613, 0.41], ["O", 0.4561, 0.9611, 0.2312], ["O", 0.8577, 0.0973, 0.7587], ["O", 0.3149, 0.2489, 0.6894], ["Mg", 0.0357, 0.9207, 0.2593], ["O", 0.0781, 0.1659, 0.5576], ["O", 0.8379, 0.2656, 0.1771], ["O", 0.9986, 0.3902, 0.3923], ["O", 0.2929, 0.1404, 0.2002], ["O", 0.0053, 0.921, 0.8908], ["Mg", 0.0425, 0.8393, 0.7497]]}, "structure_after_r2scan": {"lattice_angstrom": [[11.373, 0.214, -0.026], [0.214, 11.328, -0.134], [-0.026, -0.134, 11.604]], "sites_fractional": [["O", 0.0256, 0.7123, 0.1003], ["O", 0.669, 0.9802, 0.6088], ["Mg", 0.6801, 0.2072, 0.0872], ["O", 0.5819, 0.6833, 0.2719], ["O", 0.6207, 0.2491, 0.7246], ["Mg", 0.9182, 0.8295, 0.0217], ["O", 0.3937, 0.0393, 0.6129], ["P", 0.6384, 0.5605, 0.6534], ["O", 0.2715, 0.0208, 0.9258], ["Mg", 0.3395, 0.5325, 0.2565], ["O", 0.2756, 0.2032, 0.3925], ["Mg", 0.5812, 0.9634, 0.3463], ["O", 0.5659, 0.0619, 0.8474], ["Mg", 0.8511, 0.6226, 0.1044], ["O", 0.5388, 0.9412, 0.0206], ["Mg", 0.3873, 0.8889, 0.9461], ["O", 0.9748, 0.4905, 0.8212], ["Mg", 0.4999, 0.7057, 0.7763], ["Mg", 0.8692, 0.4217, 0.2401], ["O", 0.9207, 0.9691, 0.1318], ["Mg", 0.5508, 0.2363, 0.8859], ["Mg", 0.5555, 0.4168, 0.4344], ["Mg", 0.1236, 0.9631, 0.0139], ["Mg", 0.4126, 0.6064, 0.9851], ["O", 0.515, 0.5193, 0.6819], ["O", 0.9348, 0.9655, 0.5486], ["Mg", 0.9281, 0.7804, 0.5093], ["O", 0.9545, 0.5533, 0.5301], ["O", 0.6996, 0.3068, 0.9429], ["Mg", 0.4875, 0.0801, 0.1481], ["Mg", 0.5288, 0.9782, 0.7012], ["O", 0.1466, 0.2801, 0.2384], ["O", 0.5154, 0.8496, 0.4576], ["O", 0.6733, 0.5072, 0.5358], ["O", 0.1885, 0.5575, 0.1768], ["O", 0.1312, 0.574, 0.4044], ["P", 0.2248, 0.598, 0.7997], ["O", 0.4576, 0.5118, 0.1201], ["Mg", 0.3779, 0.1894, 0.5366], ["Mg", 0.8552, 0.0245, 0.4108], ["Mg", 0.4136, 0.3548, 0.0641], ["Mg", 0.2762, 0.7899, 0.6983], ["O", 0.4159, 0.5227, 0.419], ["Mg", 0.287, 0.5469, 0.5326], ["P", 0.6314, 0.9818, 0.9335], ["Mg", 0.2847, 0.9699, 0.2674], ["Mg", 0.8731, 0.6314, 0.7645], ["O", 0.8624, 0.594, 0.2738], ["O", 0.307, 0.7264, 0.5437], ["O", 0.1443, 0.4133, 0.5295], ["O", 0.7466, 0.9209, 0.3299], ["O", 0.7613, 0.7852, 0.114], ["O", 0.8695, 0.6766, 0.9304], ["P", 0.9835, 0.3572, 0.7974], ["Mg", 0.4609, 0.6914, 0.403], ["Mg", 0.8005, 0.5573, 0.4346], ["O", 0.0315, 0.7858, 0.3648], ["O", 0.9253, 0.2894, 0.8951], ["O", 0.3396, 0.6637, 0.8193], ["O", 0.9957, 0.0844, 0.3252], ["Mg", 0.6614, 0.8187, 0.5363], ["O", 0.1706, 0.9278, 0.6813], ["Mg", 0.9509, 0.0897, 0.9018], ["O", 0.1353, 0.6941, 0.7615], ["Mg", 0.1382, 0.4089, 0.1134], ["Mg", 0.4564, 0.7779, 0.1882], ["Mg", 0.919, 0.1584, 0.6035], ["O", 0.8997, 0.7813, 0.6853], ["Mg", 0.3644, 0.903, 0.5125], ["Mg", 0.9641, 0.1346, 0.1638], ["O", 0.1127, 0.3136, 0.7921], ["Mg", 0.1065, 0.996, 0.5319], ["O", 0.4564, 0.3917, 0.8819], ["O", 0.3258, 0.72, 0.2882], ["O", 0.9704, 0.4641, 0.0883], ["O", 0.5644, 0.6425, 0.9161], ["O", 0.7776, 0.7243, 0.4595], ["O", 0.3581, 0.3416, 0.2422], ["O", 0.4186, 0.8669, 0.7726], ["Mg", 0.213, 0.7292, 0.1367], ["O", 0.0636, 0.1295, 0.0272], ["Mg", 0.2809, 0.3646, 0.8444], ["Mg", 0.2896, 0.0284, 0.7533], ["Mg", 0.8388, 0.3739, 0.0216], ["Mg", 0.1649, 0.2889, 0.6361], ["O", 0.6208, 0.698, 0.6529], ["O", 0.9151, 0.3228, 0.6881], ["O", 0.1936, 0.5442, 0.9144], ["O", 0.7262, 0.5107, 0.0666], ["Mg", 0.4834, 0.349, 0.6904], ["Mg", 0.7741, 0.2515, 0.7944], ["O", 0.1741, 0.9037, 0.1616], ["Mg", 0.8203, 0.9456, 0.6879], ["O", 0.3576, 0.759, 0.0466], ["O", 0.6896, 0.4122, 0.3176], ["Mg", 0.7452, 0.7477, 0.292], ["O", 0.6411, 0.1119, 0.2332], ["O", 0.2501, 0.5034, 0.7071], ["O", 0.5214, 0.2701, 0.5106], ["Mg", 0.0257, 0.5857, 0.9716], ["Mg", 0.7552, 0.9601, 0.1649], ["O", 0.2267, 0.9367, 0.4204], ["Mg", 0.0735, 0.2225, 0.3932], ["O", 0.725, 0.049, 0.0027], ["O", 0.2535, 0.3257, 0.0078], ["Mg", 0.7006, 0.7269, 0.9632], ["O", 0.7288, 0.5295, 0.7477], ["P", 0.2761, 0.2432, 0.2666], ["Mg", 0.2278, 0.1633, 0.0213], ["P", 0.0509, 0.4852, 0.4625], ["Mg", 0.0364, 0.6349, 0.2569], ["Mg", 0.6224, 0.4741, 0.9253], ["Mg", 0.614, 0.5281, 0.1954], ["O", 0.7883, 0.1759, 0.4749], ["Mg", 0.7268, 0.2369, 0.3237], ["O", 0.5096, 0.2105, 0.0487], ["O", 0.6875, 0.8757, 0.8671], ["Mg", 0.6504, 0.1664, 0.5769], ["Mg", 0.2007, 0.7609, 0.4044], ["O", 0.4517, 0.9455, 0.2409], ["O", 0.8612, 0.0988, 0.7562], ["O", 0.3276, 0.2687, 0.6881], ["Mg", 0.0298, 0.9158, 0.2544], ["O", 0.0838, 0.1683, 0.5534], ["O", 0.8323, 0.2623, 0.168], ["O", 0.9886, 0.3968, 0.3783], ["O", 0.3079, 0.1335, 0.1865], ["O", 0.0037, 0.9187, 0.9027], ["Mg", 0.0398, 0.8464, 0.7568]]}, "run_times": ["r²SCAN and HSE06 on the channel's crystal in our DFT code (8 atoms): 26 s on 16 vCPUs (Intel Xeon).", "melt, quench and vibrations of the glass with PET-MAD, 6 runs (129 atoms): 1,423 to 2,950 s each on 4 vCPUs (AMD EPYC, Intel Xeon).", "r²SCAN relaxation of the glass in our DFT code, 6 runs (129 atoms): 160 to 413 s each on 16 vCPUs (Intel Xeon).", "levels of the glass in our DFT code, once with HSE06 and twice with dielectric-dependent PBE0, 6 runs (129 atoms): 601 to 779 s each on 16 vCPUs (Intel Xeon).", "melt and quench of the insulator on the channel with PET-MAD, 10 runs (243 atoms): 564 to 1,978 s each on 16 vCPUs (AMD EPYC, Intel Xeon).", "r²SCAN relaxation of the stack in our DFT code, 10 runs (243 atoms): 98 to 463 s each on 16 vCPUs (AMD EPYC, Intel Xeon)."]}